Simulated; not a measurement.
{"formula": "CaLaPt2Zn2", "space_group": "P-3m1", "property": "electric field gradients and quadrupole couplings", "method": {"name": "r²SCAN", "program": "dft", "known_error": "These runs use's own PAW data, which differ from the ground state's."}, "notes": ["The gradients are for atoms at rest. Vzz is the tensor's principal value of largest size. A coupling is the size of eQVzz/h, for the isotope's tabulated quadrupole moment Q (Stone, IAEA, INDC(NDS)-0833, 2021).", "Spin–orbit coupling is left out, which can move the gradients at and beside Pt. In our tests it moved some heavy elements' by next to nothing, and Bi's in Bi₂Se₃ by over half.", "We haven't compared a gradient at Pt with measurement, so the known error doesn't cover it."], "caution": "Some of these results are doubtful; see the notes after them.", "structure": {"cell": {"a": 4.404, "c": 7.669}, "sites": [["Ca", "1a", 0, 0, 0], ["La", "1b", 0, 0, 0.5], ["Pt", "2d", "1/3", "2/3", 0.2515], ["Zn", "2d", "1/3", "2/3", 0.7696]], "relaxed_in": "r²SCAN", "starting_structure": "a calculated one from the Alexandria database"}, "values": {"sites": {"Ca": {"Vzz_1e21_V_per_m2": -0.93, "asymmetry": 0.0, "isotope": "43Ca", "quadrupole_coupling_size_MHz": 0.915, "highest_NQR_line_MHz": 0.196}, "La": {"Vzz_1e21_V_per_m2": -7.14, "asymmetry": 0.0, "isotope": "139La", "quadrupole_coupling_size_MHz": 35.6, "highest_NQR_line_MHz": 7.63}, "Pt": {"Vzz_1e21_V_per_m2": 26.0, "asymmetry": 0.0, "Vzz_axis": "along c"}, "Zn": {"Vzz_1e21_V_per_m2": 10.5, "asymmetry": 0.0, "isotope": "67Zn", "quadrupole_coupling_size_MHz": 30.9, "highest_NQR_line_MHz": 9.26}}}, "ground_state": {"method": "r²SCAN", "program": "dft", "energy_above_hull_meV_per_atom": 34, "magnetic_order": "none"}, "notes_on_the_results": {"notes": ["By Löwdin's projections in the DFT code, Pt's d orbitals hold 9.24 electrons, and dxy + dx²−y² − (dxz + dyz)/2 − dz² is −0.03, with z along the axis of Vzz. These counts move charge from anions to cations, so they compare only between sites with like neighbours, and to about 0.03 electron. A positive imbalance makes Vzz more positive, but uneven p orbitals, which aren't counted, often outweigh it.", "The gradient at Pt is what is left of large parts that cancel.", "At Ca, La and Zn, a coarser mesh of k-points may change the gradient by up to a quarter, or by 0.04 × 10²¹ V/m² where it is small."]}, "run_times": {"this_property": ["r²SCAN single point with electric field gradients (6 atoms, 3,600 k-points): 39 s on 4 vCPUs (Intel Xeon).", "r²SCAN single point with electric field gradients on a coarser k-mesh as a check (6 atoms, 1,944 k-points): 26 s on 4 vCPUs (Intel Xeon).", "r²SCAN single point (6 atoms, 847 k-points): 22 s on 4 vCPUs (AMD EPYC).", "Together these used 5.8 vCPU-minutes."]}}